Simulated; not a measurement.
{"formula": "Y4Cu2ZnAl", "space_group": "R-3m", "property": "electric field gradients and quadrupole couplings", "method": {"name": "r²SCAN", "program": "dft", "known_error": "In our tests on 74 crystals, 83 quadrupole couplings of various elements lay typically 10% from the measured ones, and within 25% four times in five, though small ones can be far off."}, "notes": ["The gradients are for atoms at rest. Vzz is the tensor's principal value of largest size. A coupling is the size of eQVzz/h, for the isotope's tabulated quadrupole moment Q (Stone, IAEA, INDC(NDS)-0833, 2021). A site's number counts its element's sites in the structure's order."], "caution": "Some of these results are doubtful; see the notes after them.", "structure": {"cell": {"a": 5.009, "c": 24.477}, "sites": [["Y", "6c", 0, 0, 0.1228], ["Y", "6c", 0, 0, 0.3729], ["Cu", "6c", 0, 0, 0.2466], ["Zn", "3a", 0, 0, 0], ["Al", "3b", 0, 0, 0.5]], "relaxed_in": "r²SCAN", "starting_structure": "a calculated one from the Alexandria database"}, "values": {"sites": {"Y1": {"Vzz_1e21_V_per_m2": 0.44, "asymmetry": 0.0}, "Y2": {"Vzz_1e21_V_per_m2": -0.43, "asymmetry": 0.0}, "Cu": {"Vzz_1e21_V_per_m2": 0.17, "asymmetry": 0.0, "Vzz_axis": "along c (towards a neighbouring Y)", "isotope": "63Cu", "quadrupole_coupling_size_MHz": 0.911, "highest_NQR_line_MHz": 0.456}, "Zn": {"Vzz_1e21_V_per_m2": 1.23, "asymmetry": 0.0, "isotope": "67Zn", "quadrupole_coupling_size_MHz": 3.63, "highest_NQR_line_MHz": 1.09}, "Al": {"Vzz_1e21_V_per_m2": -0.35, "asymmetry": 0.0, "isotope": "27Al", "quadrupole_coupling_size_MHz": 1.24, "highest_NQR_line_MHz": 0.373}}}, "ground_state": {"method": "r²SCAN", "program": "dft", "energy_above_hull_meV_per_atom": 48, "magnetic_order": "none"}, "notes_on_the_results": {"notes": ["By Löwdin's projections, Cu's d orbitals hold 9.71 electrons, and dxy + dx²−y² − (dxz + dyz)/2 − dz² is 0.00, with z along the axis of Vzz. These counts move charge from anions to cations, so they compare only between sites with like neighbours, and to about 0.03 electron. A positive imbalance makes Vzz more positive, but uneven p orbitals, which aren't counted, often outweigh it.", "At Y1, Y2, Zn and Al, a coarser mesh of k-points may change the gradient by up to a quarter, or by 0.04 × 10²¹ V/m² where it is small."]}, "run_times": {"this_property": ["r²SCAN single point with electric field gradients, 2 runs (8 atoms): 8 s (1,323 k-points) and 13 s (2,048 k-points) on 16 vCPUs (AMD EPYC).", "r²SCAN single point (8 atoms, 500 k-points): 17 s on 4 vCPUs (AMD EPYC).", "Together these used 6.7 vCPU-minutes."]}}